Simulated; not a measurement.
{"formula": "Rb2KPaS4", "space_group": "P2/m", "property": "Bader charges", "method": {"name": "r²SCAN+rVV10, with Bader's analysis of the density", "program": "our DFT code", "known_error": "In our tests on over 100 crystals, our DFT code's and VASP's mean charges of an element differed by 0.01 e in the median, and by about 0.3 e at most, in perchlorates, where our DFT code's match a calculation with all the electrons."}, "notes": ["Sites are numbered by element in the order of the structure's list, and are given only where an element's atoms differ by 0.05 e or more.", "A Bader charge is not an oxidation state: in a salt it's usually smaller, and in an alloy it also counts how the atoms share the space.", "Our own script averages the atoms' charges, and gives any maximum of the density on a bond between two like atoms of a non-metal or metalloid to those atoms.", "The values leave out spin–orbit coupling.", "The remaining notes are on the crystal's structure and ground state.", "Few compounds of Pa have been made, so a missing competing phase is likelier than usual.", "The gap in r²SCAN+rVV10 is typically 20 to 30% too narrow, by our tests.", "With spin–orbit coupling a gap in r²SCAN+rVV10 is usually too narrow, so it needn't be nearer the real one than the gap without."], "values": {"mean_charges_e": {"Rb": 0.81, "K": 0.79, "Pa": 2.35, "S": -1.19}, "charges_of_unlike_sites_e": {"S1": -1.16, "S2": -1.22}, "mean_basin_volumes_Å3": {"Rb": 29.3, "K": 20.2, "Pa": 19.4, "S": 35.2}}, "structure": {"cell": {"a": 7.598, "b": 4.209, "c": 7.875, "beta": 107.88}, "sites": [["Rb", "1a", 0, 0, 0], ["Rb", "1e", 0.5, 0.5, 0], ["K", "1f", 0, 0.5, 0.5], ["Pa", "1g", 0.5, 0, 0.5], ["S", "2m", 0.2897, 0, 0.6977], ["S", "2n", 0.3009, 0.5, 0.3068]], "relaxed_in": "r²SCAN+rVV10", "starting_structure": "a calculated one from the Alexandria database"}, "ground_state": {"method": "r²SCAN+rVV10", "program": "our DFT code", "energy_above_hull_meV_per_atom": 28, "magnetic_order": "none"}, "run_times": {"this_property": ["Our DFT code, r²SCAN+rVV10 single point with Bader charges (8 atoms, 168 k-points): 62 s on 4 vCPUs (Intel Xeon)."]}}